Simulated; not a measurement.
{"formula": "NiMnSe3", "space_group": "R-3", "property": "plasma frequency and Fermi velocity", "method": {"name": "r²SCAN", "program": "The DFT code and BoltzTraP2 26.3.1", "known_error": "In our tests on 28 metals, its plasma frequencies missed the measured ones by 13% in the median and were mostly too high, most of all in the magnets Fe and FeSn, at 1.7 and 2.6 times the measured."}, "notes": ["BoltzTraP2 interpolated the bands from 568 irreducible k-points. The sums over the Fermi surface are at 300 K, without spin–orbit coupling. The plasma frequency is Drude's, unscreened. All electrons are taken to have one mean free path λ, which isn't calculated. Correlations that make electrons heavier are left out.", "These are the figures of the magnetic order that is given, and can change much with that order.", "The remaining notes are on the crystal's structure and ground state.", "Without a U, r²SCAN can turn an insulating sulfide or selenide with moments into a metal, as r²SCAN did GaV₄S₈ in our tests, though most such metals had no gap in HSE06 either.", "r²SCAN can give a metal moments that are too large, or that the real one lacks, and can choose the wrong order."], "caution": "Some of these results are doubtful; see the notes after them.", "structure": {"cell": {"a": 6.288, "c": 16.64}, "sites": [["Ni", "6c", 0, 0, 0.1539], ["Mn", "6c", 0, 0, 0.3432], ["Se", "18f", 0.0014, 0.3128, 0.7518]], "relaxed_in": "r²SCAN", "starting_structure": "a calculated one from the Alexandria database"}, "values": {"plasma_frequency_eV": 0.98, "rms_fermi_velocity_1e5_m_per_s": 2.26, "resistivity_times_mean_free_path_1e-16_ohm_m2": 130, "lowest_plasma_frequency_eV": 0.96, "highest_plasma_frequency_eV": 1.01, "resistivity_times_mean_free_path_along_best_axis_1e-16_ohm_m2": 129, "resistivity_times_mean_free_path_along_worst_axis_1e-16_ohm_m2": 131, "spin_polarisation_of_current_percent": 83}, "ground_state": {"method": "r²SCAN", "program": "dft", "energy_above_hull_meV_per_atom": 82, "magnetic_order": "ferrimagnetic", "kind_of_order_is_decided_in_this_method": false}, "notes_on_the_results": {"notes": ["The plasma frequency is 0.96 eV in the ab plane and 1.01 along c, with a root mean square of 0.98.", "The resistivity times λ is 129 × 10⁻¹⁶ Ω m² in the ab plane and 131 along c, with a harmonic mean of 130.", "The mean plasma frequency is 0.94 eV for the majority spin and 0.29 eV for the minority spin, which add in squares. In these sums the two spins have 0.12 and 0.01 states per eV and atom, with root-mean-square velocities of 2.26 and 2.26 × 10⁵ m/s. With one relaxation time, the current's spin polarisation is 83%, in favour of the majority spin.", "In this method it has few carriers, whose number rests on a slight overlap of the bands, so these figures are only rough.", "The remaining notes are on the crystal's structure and ground state.", "The magnetic order is undecided, since the lowest states are too close to rank with confidence.", "In its magnetic order, a distortion shifts atoms by up to 0.03 Å, which is averaged out in the structure that is given."]}, "run_times": {"this_property": ["r²SCAN single point with band energies, 5 runs (10 atoms, 8×8×8 k-mesh, spin-polarised): from 38 s (bands at 74 k-points) to 96 s (bands at 568 k-points) on 16 vCPUs (AMD EPYC), summing to 5.8 min.", "BoltzTraP2, band interpolation and Boltzmann transport, 3 runs (10 atoms, 10 bands): from 4 s (74 irreducible k-points) to 6 s (568 irreducible k-points) on 4 vCPUs (AMD EPYC), summing to 14 s.", "Together these used 94 vCPU-minutes."]}}